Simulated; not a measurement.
{"formula": "Ba2ZnWO6", "space_group": "Fm-3m", "property": "relaxed structure and ground state", "method": {"name": "PBE0", "program": "dft", "in_general": "The crystal is relaxed with density functional theory in a plane-wave PAW code, using PBE0, a hybrid functional with a quarter of exact exchange, with spin. DFT starts from a learned potential's guess (PET-MAD or PET-OMat) where that lies near the starting structure, and from the starting structure too where the guess goes far. A few collinear magnetic orders are tried wherever a moment survives, and the relaxation keeps the starting symmetry unless such an order lowers it. All this is at 0 K, for perfectly ordered crystals, without zero-point energy, spin–orbit coupling, a Hubbard U or long-range dispersion forces. Here r²SCAN relaxes each crystal first and searches its magnetic orders. PBE0 then relaxes it again on a coarser k-mesh, and its energy is corrected to the usual mesh by the change that r²SCAN shows between the two. In HSE06, where we tested it, that leaves an error of about 2 meV per atom in an insulator, and up to 20 in a metal. Where both functionals give a crystal no moments and a gap of over 0.15 eV, and r²SCAN shows that the coarser mesh displaces its structure, that is corrected in the same way."}, "values": {"volume_Å3_per_atom": 13.39, "density_g_per_cm3": 7.69, "formation_energy_eV_per_atom": -2.522, "band_gap_eV": 5.35, "least_direct_gap_eV": 5.4, "magnetic_order": "none"}, "structure": {"cell": {"a": 8.121}, "sites": [["Ba", "8c", 0.25, 0.25, 0.25], ["Zn", "4a", 0, 0, 0], ["W", "4b", 0.5, 0.5, 0.5], ["O", "24e", 0.2638, 0, 0]], "relaxed_in": "PBE0", "starting_structure": "a calculated one from the Materials Project", "before_relaxation": {"space_group": "Fm-3m", "cell": {"a": 8.261}, "sites": [["Ba", "8c", 0.25, 0.25, 0.25], ["Zn", "4a", 0, 0, 0], ["W", "4b", 0.5, 0.5, 0.5], ["O", "24e", 0.2623, 0, 0]]}}, "notes_on_the_results": {"notes": ["Relaxed Ba₂ZnWO₆: space group Fm-3m, 10 atoms in the primitive cell, 13.39 Å³ per atom, 7.69 g/cm³", "Neighbours: Ba has 12 O at 2.87 Å [BaO₁₂ cuboctahedron]. Zn has 6 O at 2.14 Å [ZnO₆ octahedron]. W has 6 O at 1.92 Å [WO₆ octahedron]. O has 1 W at 1.92 Å, 1 Zn at 2.14 Å (W–O–Zn 180°) and 4 Ba at 2.87 Å. The shortest Ba–Zn distance is 3.52 Å and Ba–W 3.52 Å.", "Formation energy: −2.522 eV per atom, from bcc Ba (space group Im-3m), hcp Zn (space group P6_3/mmc), bcc W (space group Im-3m) and O₂ molecules.", "Magnetism: no moments.", "r²SCAN had relaxed the crystal to 13.42 Å³ per atom.", "Band gap (PBE0): 5.35 eV, indirect, from Γ to X. The least direct gap is 5.40 eV, at X. On this structure r²SCAN's gap is 3.51 eV, from a point near k = (0.44, 0.44, 0.05) to X, and its least direct gap is 3.61 eV. Here k is in the reciprocal axes of the conventional cell."]}, "run_times": {"this_calculation": ["r²SCAN single point, 4 runs (10 atoms): from 3 s (3×3×3 k-mesh) to 14 s (4×4×4 k-mesh, spin-polarised) on 4 vCPUs (Intel Xeon), summing to 30 s.", "r²SCAN relaxation (10 atoms, 4×4×4 k-mesh, 4 steps): 7 s on 4 vCPUs (AMD EPYC).", "PBE0 relaxation (10 atoms, 3×3×3 k-mesh, 4 steps): 27 s on 16 vCPUs (Intel Xeon).", "r²SCAN single point with band energies, 3 runs (10 atoms, 4×4×4 k-mesh): from 4 s (bands at 17 k-points) to 6 s (bands at 23 k-points) on 4 vCPUs, summing to 15 s.", "PBE0 single point with band energies (10 atoms, 4×4×4 k-mesh, bands at 1 k-point): 10 s on 16 vCPUs (AMD EPYC).", "Together these used 13 vCPU-minutes."]}}